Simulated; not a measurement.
{"material": "Fm-3m Th(110) on Pm-3m NiAl(110)", "family": "joints between two conductors", "design": {"substrate": "NiAl", "film": "Th", "fit": 1}, "method": "One abrupt interface between two stoichiometric slabs in vacuum, at 0 K, with the film strained to the substrate. Each crystal was relaxed beforehand in r²SCAN+rVV10 in VASP. The learned potential PET-MAD ranked its faces and endings, and with D3 chose the arrangement, and but for a ferromagnet set the film's thinning and inner displacements and each slab's far face, which DFT holds as they are. r²SCAN+rVV10 in our DFT code (PAW, 480 eV, dipole correction) relaxed up to 6 Å on each side of the interface, and the same atoms of each slab alone, for up to three pairs of endings. The values are those of the pair with the highest work of separation less what its two cuts cost in the potential.", "check_against_measurements": {"summary": "The works were compared with published values for 30 pairs. The 6 pairs of solid elements, whose values rest on estimated surface energies, were 0.27 J/m² off (root mean square), but the 24 of a metal on a carbide, nitride or boride, mostly measured as liquid drops and then raised by 28% (the median by which the solid metals' calculated surface energies exceed their liquids' measured surface tensions), were 1.3 J/m² too high on average, and their differences hardly beat predicting none (1.15 against 1.26 J/m²). The work functions of 41 faces, nearly all of elements, were 0.31 eV off, and 0.11 eV too low on average. Works between other compounds, and the distance, are unchecked. About a fifth of the library was added after this comparison: most of its magnets, ordered alloys and semimetals, every crystal of over 24 atoms, and those with Pr, Nd or a noble gas.", "properties": {"work of separation": {"bar": "missed, with an error in a change of 1.18 J/m², against a bar of 0.45 and 1.44 for predicting no change", "least_change_taken_as_resolved": "1.45 J/m²"}, "contact potential": {"bar": "missed, with an error in a change of 0.41 eV, against a bar of 0.30 and 0.82 for predicting no change", "least_change_taken_as_resolved": "0.45 eV"}}}, "warnings": ["Nothing tests whether the two crystals would react, or whether this interface could be grown. Other faces, endings or oxygen contents can give very different values."], "caution": "Some of these results are doubtful; see the notes after them.", "substrate": {"formula": "NiAl", "space_group": "Pm-3m", "lattice_lengths_A": [2.857, 2.857, 2.857], "face": "(110)", "cells_in_the_ending": 1, "outer_planes_before_relaxing": "NiAl, NiAl at 2.0 Å", "bare_work_function_eV": 4.92}, "film": {"formula": "Th", "space_group": "Fm-3m", "lattice_lengths_A": [5.022, 5.022, 5.022], "face": "(110)", "cells_in_the_ending": 1, "outer_planes_before_relaxing": "Th, Th at 1.8 Å", "bare_work_function_eV": 3.16}, "fit": "2 cells of Th(110) on 3 of NiAl(110), with [001] along [1-11], in 34.6 Å² and 50 atoms; the film is strained by −1.5% and −1.5% in the plane and +1.5% along its normal", "values": {"work_of_separation_J_per_m2": 2.41, "shortest_distance_across_A": 2.69, "contact_potential_eV": -1.76}, "standard_errors": {}, "definitions": {"work_of_separation_J_per_m2": "The energy to part the interface into two relaxed slabs, with the film still strained.", "shortest_distance_across_A": "The shortest distance between an atom of the substrate and one of the film.", "contact_potential_eV": "The film's work function less the substrate's, on the bare faces that join."}, "search": ["the learned potential PET-MAD, with D3's dispersion, relaxed 32 placings, and has a work of separation of 2.44 J/m² for this one", "NiAl ends, before relaxing and in one cell of its face, in NiAl, NiAl at 2.0 Å"], "other_endings": [], "bonding": "shortest distance across 2.69 Å (Th–Ni, the film's atom first); contacts within 1.17 times their covalent radii and 0.7 Å of both atoms' shortest: Th–Ni 20.2 per nm² at 2.69–3.38 Å, Th–Al 11.5 per nm² at 3.09–3.20 Å", "structure": {"cell_A": [[2.857, 4.041, 0.0], [-5.714, 4.041, 0.0], [0.0, 0.0, 36.0]], "symbols": "Ni Al Ni Al Ni Al Ni Al Ni Al Ni Al Ni Al Ni Al Ni Al Ni Al Ni Al Ni Al Ni Al Ni Al Ni Al Ni Al Ni Al Ni Al Th Th Th Th Th Th Th Th Th Th Th Th Th Th", "substrate_atoms": 36, "positions_from_the_learned_potential_A": [[-2.86, 6.06, 6.65], [-1.43, 4.04, 6.51], [-2.86, 4.04, 8.63], [-1.43, 6.06, 8.57], [-2.86, 6.06, 10.6], [-1.43, 4.04, 10.61], [-2.87, 4.03, 12.6], [-1.43, 6.06, 12.61], [-2.87, 6.03, 14.58], [-1.43, 4.04, 14.57], [-2.79, 4.06, 16.56], [-1.4, 6.14, 16.67], [0.0, 2.02, 6.65], [-4.29, 4.04, 6.51], [2.86, 4.04, 8.63], [1.43, 2.02, 8.57], [0.0, 2.02, 10.6], [-4.29, 4.04, 10.61], [0.0, 0.0, 12.65], [-4.28, 6.06, 12.6], [0.01, 2.05, 14.58], [-4.33, 4.03, 14.68], [-0.01, 0.01, 17.42], [1.43, 2.02, 16.58], [-2.86, 2.02, 6.65], [1.43, 4.04, 6.51], [-0.0, 4.04, 8.63], [-1.43, 2.02, 8.57], [0.0, 6.06, 10.6], [1.43, 4.04, 10.61], [0.01, 4.05, 12.6], [-1.43, 2.02, 12.61], [-0.0, 6.06, 14.62], [1.47, 4.05, 14.68], [-0.07, 4.03, 16.55], [-1.45, 1.95, 16.66], [-3.36, 5.39, 29.49], [-0.51, 6.4, 27.86], [-0.5, 3.36, 26.11], [-0.5, 6.39, 24.42], [-0.1, 3.07, 22.58], [-0.02, 6.06, 21.08], [0.1, 3.21, 19.15], [-0.51, 3.37, 29.49], [2.35, 4.37, 27.86], [-3.36, 5.38, 26.11], [2.36, 4.37, 24.42], [-2.98, 5.13, 22.6], [2.84, 4.04, 20.91], [-2.97, 4.87, 19.15]], "relaxed_positions_A": [[-2.86, 6.06, 6.65], [-1.43, 4.04, 6.51], [-2.86, 4.04, 8.63], [-1.43, 6.06, 8.57], [-2.86, 6.06, 10.6], [-1.43, 4.04, 10.61], [-2.87, 4.05, 12.63], [-1.42, 6.06, 12.63], [-2.85, 6.02, 14.61], [-1.44, 4.04, 14.6], [-2.75, 4.09, 16.62], [-1.38, 6.2, 16.73], [0.0, 2.02, 6.65], [-4.29, 4.04, 6.51], [2.86, 4.04, 8.63], [1.43, 2.02, 8.57], [0.0, 2.02, 10.6], [-4.29, 4.04, 10.61], [0.01, 0.0, 12.66], [-4.29, 6.06, 12.62], [-0.01, 2.06, 14.63], [-4.32, 4.03, 14.7], [0.3, 0.06, 18.18], [1.45, 2.02, 16.63], [-2.86, 2.02, 6.65], [1.43, 4.04, 6.51], [-0.0, 4.04, 8.63], [-1.43, 2.02, 8.57], [0.0, 6.06, 10.6], [1.43, 4.04, 10.61], [0.01, 4.03, 12.64], [-1.44, 2.02, 12.63], [0.01, 6.06, 14.69], [1.46, 4.05, 14.69], [-0.12, 3.98, 16.58], [-1.42, 1.83, 16.8], [-2.82, 5.22, 29.63], [0.04, 6.22, 28.0], [0.05, 3.19, 26.25], [0.05, 6.22, 24.56], [0.02, 3.19, 22.73], [0.06, 6.21, 20.97], [0.16, 3.28, 19.17], [0.04, 3.2, 29.63], [2.9, 4.2, 28.0], [-2.81, 5.21, 26.25], [2.91, 4.2, 24.56], [-2.77, 5.2, 22.76], [2.92, 4.2, 21.04], [-2.82, 5.07, 19.22]], "largest_force_eV_per_A": 0.072}, "notes_on_the_results": {"warnings": ["The interface has rearranged, moving an atom of Ni in NiAl by 1.6 Å. The work includes that, and another search could end elsewhere."]}, "run_times": ["structure search with the learned potential PET-MAD and D3 (50 atoms): 133 s on 16 vCPUs (AMD EPYC).", "r²SCAN+rVV10 relaxation of a slab in our DFT code, 3 runs (14 to 50 atoms): 26 to 179 s each on 16 vCPUs (AMD EPYC, Intel Xeon).", "r²SCAN+rVV10 single point of a slab in our DFT code, 3 runs (14 to 50 atoms): 27 to 101 s each on 16 vCPUs (AMD EPYC, Intel Xeon)."]}